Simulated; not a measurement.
{"formula": "KEr(SeO4)2", "space_group": "P-3", "property": "Bader charges", "method": {"name": "r²SCAN, with Bader's analysis of the density", "program": "our DFT code", "known_error": "In our tests on ten compounds of lanthanides with 4f in the core, our DFT code's charge on the lanthanide was 0.03 to 0.08 e higher than VASP's, and no other element's differed by more."}, "notes": ["Sites are numbered by element in the order of the structure's list, and are given only where an element's atoms differ by 0.05 e or more.", "A Bader charge is not an oxidation state: in a salt it's usually smaller, and in an alloy it also counts how the atoms share the space.", "Our own script averages the atoms' charges, and gives any maximum of the density on a bond between two like atoms of a non-metal or metalloid to those atoms.", "The remaining notes are on the crystal's structure and ground state.", "Er is calculated as trivalent, with its 4f electrons held in the core, so their moment and levels are left out. Its PAW file is pslibrary's, regenerated with an added f projector that was set by agreement with VASP.", "The gap in r²SCAN is usually too narrow, but the 4f levels that are left out, above all Pr's and Tb's, can really lie inside a wide gap, and make the real one narrower still."], "structure": {"cell": {"a": 5.403, "c": 7.873}, "sites": [["K", "1a", 0, 0, 0], ["Er", "1b", 0, 0, 0.5], ["Se", "2d", "1/3", "2/3", 0.2506], ["O", "2d", "1/3", "2/3", 0.046], ["O", "6g", 0.0865, 0.3536, 0.325]], "relaxed_in": "r²SCAN", "starting_structure": "a calculated one from the Alexandria database"}, "values": {"mean_charges_e": {"K": 0.9, "Er": 2.33, "Se": 3.03, "O": -1.16}, "charges_of_unlike_sites_e": {"O1": -1.08, "O2": -1.19}, "mean_basin_volumes_Å3": {"K": 20.7, "Er": 12.8, "Se": 8.5, "O": 18.2}}, "ground_state": {"method": "r²SCAN", "program": "our DFT code", "energy_above_hull_meV_per_atom": 0, "magnetic_order_without_4f_moments": "none"}, "run_times": {"this_property": ["Our DFT code, r²SCAN single point with Bader charges (12 atoms, 192 k-points): 31 s on 4 vCPUs (Intel Xeon)."]}}